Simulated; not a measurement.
{"formula": "Ba3CaRu2O9", "space_group": "P-3m1", "property": "surface energy and band edges", "of": {"face": "(0 1 -1 1)", "terminations": ["Ba2O (out of Ba3O), with O at 0.18 Å beneath it as cut", "Ba (out of Ba3O), with O at 0.17 Å beneath it as cut"]}, "method": {"name": "r²SCAN on a slab, with HSE06 for the band edges that are marked so", "program": "dft", "known_error": "Magnets with a gap are untested, and on ten faces of other crystals ionisation energies were on average 0.8 eV too low in r²SCAN and 0.4 eV off in HSE06, and up to 1.7 and 1.1 too low."}, "notes": ["The slab was started in the crystal's magnetic order, and no other was tried at the face.", "The band edges are the crystal's own, and leave out the face's states in the gap, which either side may hold.", "The moments are sizes, for each element's outermost atoms, however deep those lie. Each is within a sphere whose radius is about 0.4 of its atom's shortest bond, so a change in that bond at the face changes the value by that alone.", "The cut shares one plane's atoms unevenly between the two sides, and a face that ends in a whole plane can have very different values.", "The cut breaks 31.4 Ba–O (2.88 to 3.00 Å), 3.9 Ca–O (2.25 Å) and 2.0 Ru–O (2.04 Å) bonds per nm², for the two new faces together.", "The slab's two sides differ, so its energy and stress are their means, and any pair of numbers is in the order of the terminations.", "The slab's atoms weren't shaken in DFT, so any distortion that orders the orbitals at the face may have been missed. In our tests with a U on six faces whose ions have a choice of orbitals, shaking lowered two surface energies, by 12 and 23%.", "The slab is bare and stoichiometric. A learned potential (PET-OMat) chose its cut and starting positions, from which r²SCAN relaxed it, with its middle held. A reconstruction may have been missed.", "The remaining notes are on the crystal's structure and ground state.", "r²SCAN can choose the wrong magnetic order, or give one to a crystal that really has none."], "caution": "The crystal's structure or ground state is in some doubt; see the notes after the results.", "structure": {"cell": {"a": 5.814, "c": 7.162}, "sites": [["Ba", "1a", 0, 0, 0], ["Ba", "2d", "1/3", "2/3", 0.3287], ["Ca", "1b", 0, 0, 0.5], ["Ru", "2d", "1/3", "2/3", 0.838], ["O", "3e", 0.5, 0, 0], ["O", "6i", 0.1794, 0.8206, 0.687]], "relaxed_in": "r²SCAN", "starting_structure": "a calculated one from the Materials Project", "slab": {"atoms": 75, "thickness_A": 20.6, "surface_cell": {"a": 5.81, "b": 9.22, "gamma": 108.4}}}, "values": {"mean_surface_energy_J_per_m2": 1.11, "ionisation_energy_eV": [3.05, 3.48], "electron_affinity_eV": [1.8, 2.22], "ionisation_energy_hse06_eV": [4.0, 4.4], "electron_affinity_hse06_eV": [1.43, 1.83], "filled_surface_states_above_valence_top_eV": 0.18, "mean_tensile_surface_stress_averaged_over_directions_N_per_m": 0.5, "outer_atoms_move_out_from_slab_middle_A": [{"Ba": -0.25, "O": -0.09}, {"Ba": -0.29}], "moment_within_spheres_of_topmost_atoms_μB": [{"Ru": 1.42}, {"Ru": 1.27}], "their_moment_within_spheres_in_the_crystal_μB": [{"Ru": 1.41}, {"Ru": 1.41}]}, "ground_state": {"method": "r²SCAN", "program": "dft", "energy_above_hull_meV_per_atom": 0, "magnetic_order": "antiferromagnetic"}, "notes_on_the_results": {"notes": ["Another cut of this face gives 1.13 J/m², as the mean of its two sides.", "The remaining notes are on the crystal's structure and ground state.", "Without a U, the gap in r²SCAN of a compound with moments on an open d shell can be several times too narrow.", "The ground state leaves out spin–orbit coupling, which is strong on Ru, and can change or remove the moments, and with them the order and any gap."]}, "run_times": {"this_property": ["The learned potential PET-OMat, first guess at the structure, which DFT may not use (15 atoms): 11 s on 4 vCPUs (AMD EPYC).", "The learned potential PET-OMat, screening and relaxations of candidate slabs, 3 runs (at most 96 atoms): from 68 s (1 face) to 5.4 min (12 faces) on 16 vCPUs (AMD EPYC), summing to 8.7 min.", "r²SCAN relaxation in a fixed cell, 8 runs (spin-polarised, cell with vacuum): from 41 s (45 atoms, 9 k-points, 6 steps) to 17 min (90 atoms, 21 k-points, 7 steps) on 16 vCPUs, summing to 33 min.", "r²SCAN relaxation in a fixed cell (150 atoms, 21 k-points, spin-polarised, cell with vacuum, 7 steps): 25 min on 32 vCPUs (Intel Xeon).", "r²SCAN single point, 15 runs (spin-polarised): from 22 s (15 atoms, 225 k-points) to 18 min (90 atoms, 40 k-points, cell with vacuum) on 16 vCPUs, summing to 54 min.", "r²SCAN single point, 2 runs (15 atoms, spin-polarised): 68 s (96 k-points) and 2.5 min (180 k-points) on 4 vCPUs (Intel Xeon).", "r²SCAN single point (150 atoms, 40 k-points, spin-polarised, cell with vacuum): 35 min on 32 vCPUs (Intel Xeon).", "r²SCAN single point with band energies, 3 runs (spin-polarised, cell with vacuum): from 5.5 min (75 atoms, 25 k-points, bands at 18 k-points) to 13 min (90 atoms, 15 k-points, bands at 22 k-points) on 16 vCPUs (Intel Xeon), summing to 24 min.", "r²SCAN single point with band energies (15 atoms, 36 k-points, bands at 1 k-point, spin-polarised): 18 s on 4 vCPUs (Intel Xeon).", "r²SCAN single point with band energies (150 atoms, 40 k-points, bands at 22 k-points, spin-polarised, cell with vacuum): 29 min on 32 vCPUs (Intel Xeon).", "HSE06 single point with band energies (15 atoms, 36 k-points, bands at 1 k-point, spin-polarised): 65 s on 16 vCPUs (Intel Xeon).", "HSE06 single point, 3 runs (spin-polarised, cell with vacuum): from 2.1 min to 4.8 min (both of those: 45 atoms, 9 k-points) on 16 vCPUs, summing to 10 min.", "HSE06 single point (90 atoms, 8 k-points, spin-polarised, cell with vacuum): 27 min on 32 vCPUs (Intel Xeon).", "Together these used 97 vCPU-hours.", "These runs were for 4 cuts of its faces together."]}}